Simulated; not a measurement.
{"formula": "Mn2CrTi3(PO4)6", "space_group": "R3", "property": "effective masses", "method": {"name": "r²SCAN+U without spin–orbit coupling or phonons, as the bare bands' conductivity masses, averaged over each edge's carriers at 300 K", "program": "The DFT code and BoltzTraP2 26.3.1"}, "notes": ["A carrier's mass is the harmonic mean over directions.", "The distance to the next band is the least at one k-point, among the states within 0.1 eV of the edge.", "A density-of-states mass is that of one band with both spins which would hold as many carriers.", "The moments are held in their order, which a real crystal may have lost at 300 K. Another order, even of nearly the same energy, can halve or double a heavy mass.", "Values are capped at 50 mₑ. A heavier mass is only rough, and the interpolation's noise can make it far too light.", "These masses can depend strongly on the U, and with the same U two codes differed by a quarter in one of our tests. Real carriers in such a crystal may hop as small polarons, which are left out.", "Coordinates of k are in the reciprocal axes of the conventional cell.", "The remaining notes are on the crystal's structure and ground state.", "In our tests on oxides, the gap in r²SCAN with a U missed measured ones by 0.5 eV on average, and was about as often too wide as too narrow.", "r²SCAN+U can choose the wrong magnetic order, or give one to a crystal that really has none."], "caution": "Some of these results are doubtful; see the notes after them.", "structure": {"cell": {"a": 8.583, "c": 20.903}, "sites": [["Mn", "3a", 0, 0, -0.0009], ["Mn", "3a", 0, 0, 0.4969], ["Cr", "3a", 0, 0, 0.6393], ["Ti", "3a", 0, 0, 0.1456], ["Ti", "3a", 0, 0, 0.3566], ["Ti", "3a", 0, 0, 0.8525], ["P", "9b", 0.0051, 0.2923, 0.7469], ["P", "9b", 0.0009, 0.7047, 0.2502], ["O", "9b", -0.0055, 0.8086, 0.1908], ["O", "9b", 0.0116, 0.2002, 0.6865], ["O", "9b", 0.0116, 0.832, 0.9185], ["O", "9b", 0.0271, 0.1949, 0.4218], ["O", "9b", 0.1335, 0.6698, 0.9776], ["O", "9b", 0.1402, 0.4878, 0.4737], ["O", "9b", 0.1697, 0.4855, 0.7454], ["O", "9b", 0.1712, 0.6905, 0.242]], "relaxed_in": "r²SCAN+U (U = 1.7 eV on Mn, 1 eV on Cr and 1.4 eV on Ti)", "starting_structure": "a calculated one from the Materials Project"}, "values": {"electron_mass_mₑ": 33, "electron_masses_by_direction_mₑ": {"in the ab plane": "over 50", "along c": 16}, "electron_density_of_states_mass_mₑ": 8.4, "effective_density_of_conduction_states_at_300_K_per_cm3": 6.1e+20, "conduction_bottom_at": "zone-boundary point k = (0, 0, 1.5)", "distance_to_the_next_conduction_band_of_its_spin_eV": 0.12, "distance_to_the_conduction_bottom_of_the_other_spin_eV": 0.18, "hole_mass_mₑ": "over 50", "hole_masses_by_direction_mₑ": {"in the ab plane": "over 50", "along c": "over 50"}, "hole_density_of_states_mass_mₑ": 15, "effective_density_of_valence_states_at_300_K_per_cm3": 1.5e+21, "valence_top_at": "zone-boundary point k = (0, 0, 1.5)", "distance_to_the_next_valence_band_of_its_spin_eV": 1.92, "distance_to_the_valence_top_of_the_other_spin_eV": 2.0}, "ground_state": {"method": "r²SCAN+U", "program": "dft", "energy_above_hull_meV_per_atom": 0, "magnetic_order": "ferrimagnetic", "kind_of_order_is_decided_in_this_method": false}, "notes_on_the_results": {"notes": ["Electrons, whose edge lies at the zone-boundary point k = (0, 0, 1.5): 68 mₑ in the ab plane and 16.4 along c, with a harmonic mean of 33.2. Their density-of-states mass, that of one band with both spins which would hold as many carriers as all their valleys do, is 8.38 mₑ. At the edge's own wavevector, the next band of its spin lies 0.22 eV higher. Among the states within 0.1 eV of the edge, that vertical distance falls to about 0.12 eV. The other spin's edge lies about 0.18 eV higher.", "Holes, whose edge lies at the zone-boundary point k = (0, 0, 1.5): 580 mₑ in the ab plane and 150 along c, with a harmonic mean of 300. Their density-of-states mass, that of one band with both spins which would hold as many carriers as all their valleys do, is 15.3 mₑ. At the edge's own wavevector, the next band of its spin lies 1.96 eV lower. Among the states within 0.1 eV of the edge, that vertical distance falls to about 1.92 eV. The other spin's edge lies about 2.00 eV lower.", "The gap of these bands, 0.77 eV, is well under HSE06's, 1.60, but HSE06 can overstate the gaps of such compounds, so either may be the nearer.", "The remaining notes are on the crystal's structure and ground state.", "The magnetic order is undecided, since the lowest states are too close to rank with confidence."], "on_the_method": {"known_error": "We have no test on magnets or on bands as narrow as its electrons' and holes', whose masses depend strongly on the functional and the U, and whose real carriers often hop as small polarons."}}, "run_times": {"this_property": ["r²SCAN+U single point with band energies, 4 runs (36 atoms, 98 k-points, spin-polarised): from 58 s (bands at 23 k-points) to 5.5 min (bands at 320 k-points) on 16 vCPUs (AMD EPYC), summing to 13 min.", "BoltzTraP2, band interpolation and Boltzmann transport (36 atoms, 13 bands, 40 irreducible k-points): 4 s on 4 vCPUs (AMD EPYC).", "Together these used 3.4 vCPU-hours."]}}